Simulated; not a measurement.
{"formula": "Ba2GaGeN", "space_group": "P2_1/m", "property": "band gap's change with temperature", "method": {"name": "the non-adiabatic theory of Allen, Heine and Cardona, with r²SCAN's electrons and harmonic phonons from displaced atoms in a supercell", "program": "VASP 6.6.1, with our DFT code for the Born charges and the electronic permittivity; phonopy 4.13.0 to test the phonons; and our own scripts for the force constants, the longest polar waves and Fröhlich's estimate", "known_error": "In our tests on tetrahedral group IV, III–V and II–VI semiconductors, 12 slopes near 300 K were typically 12% off measurement, mostly too gentle, and 15 zero-point shifts 40% off (most against the values in Miglio et al., arXiv:2011.12765), mostly too large in size, but other crystals may err far more: in LiH the method missed nearly all of the gap's measured fall from 0 to 300 K."}, "notes": ["The phonons were calculated in one supercell, of 80 atoms and with one wave vector for its electrons, and interpolated to a mesh of 12×18×8, with a correction for longer polar waves.", "Each shift, and each change of the cell, is from the static crystal, whose atoms are at rest. A band edge's shift is positive upward in energy. The edges' wave vectors are the ground state's, and a real or warm crystal may order its valleys otherwise. Excitons, spin–orbit coupling and the phonons' anharmonicity are left out.", "The vibrations are calculated without rVV10, in the cell that was relaxed with it.", "Fröhlich's binding, αħω, is what the field of the polar phonons alone would give a carrier at its band edge, and is only for comparison. Its mass is the square of the mean of √m over directions and over the edge's bands, a polar phonon's energy from the edge.", "A band edge's k is in the reciprocal vectors of the cell that is given."], "caution": "Some of these results are doubtful; see the notes after them.", "values": {"slope_at_300_K_meV_per_K": null, "zero_point_shift_meV": null, "shift_at_300_K_meV": null}, "structure": {"cell": {"a": 7.246, "b": 4.184, "c": 9.265, "beta": 108.86}, "sites": [["Ba", "2e", 0.1887, 0.25, 0.3819], ["Ba", "2e", 0.2033, 0.25, 0.9609], ["Ga", "2e", 0.5398, 0.25, 0.754], ["Ge", "2e", 0.6575, 0.25, 0.297], ["N", "2e", 0.8146, 0.25, 0.8281]], "relaxed_in": "r²SCAN+rVV10", "starting_structure": "a measured one from the Crystallography Open Database"}, "ground_state": {"method": "r²SCAN+rVV10", "program": "our DFT code", "energy_above_hull_meV_per_atom": 0, "band_gap_eV": 0.1, "magnetic_order": "none"}, "notes_on_the_results": {"notes": ["No value is given.", "In VASP's runs for the vibrations its gap is only 0.13 eV, which is under the 0.2 eV from which we trust the theory.", "The run's numbers follow all the same, and may be far off.", "At a fixed lattice, zero-point motion moves the valence edge (at Γ) by +25 meV and the conduction edge (at a point near k = (0.49, 0.45, −0.46)) by −19, and so the gap by −44.", "At 300 K these are +28, −19 and −47 meV.", "For comparison, the long-range field of polar phonons alone would bind a hole by 18 meV (α = 0.66, with ⟨√m⟩² = 0.46 electron masses), and an electron by 18 meV (α = 0.65, with ⟨√m⟩² = 0.53 electron masses).", "That is Fröhlich's αħω, with ε∞ = 14.3, ε₀ = 29.0 and a mean polar phonon of 28 meV.", "The phonons' mean energy is 20 meV.", "The atoms' root mean square displacements along one axis at 0 and 300 K are, in pm: N 6.8 and 11.3; Ga 4.4 and 9.8; Ge 4.6 and 10.3; Ba 4.0 and 10.3.", "The thermal expansion is left out, as the static cell or an expanded one came out with no gap.", "Without the expansion there are no totals.", "At a fixed lattice, the gap changes by −0.032 meV/K near 300 K.", "None of these shifts is settled.", "Halving that mesh moves the shifts at 0 and 300 K by 15 and 8 meV, and the slope by 0.03 meV/K.", "The gap is narrower than any on which the supercell's one wave vector has been tested, so that may screen the vibrations wrongly.", "In VASP's runs for the vibrations, the gap between the wave vectors of the ground state's edges is 0.13 eV before any shift.", "The remaining notes are on the crystal's structure and ground state.", "In r²SCAN+rVV10, a gap as narrow as this crystal's is often half the real one, or less."]}, "run_times": {"this_property": ["Our DFT code, r²SCAN single point (10 atoms, 144 k-points): 14 s on 4 vCPUs (AMD EPYC).", "Our DFT code, r²SCAN DFPT permittivity and Born charges with their ground state (10 atoms, 144 k-points, 864-point k-mesh for the density and further k-points of its own for the field's response): 2.4 min on 16 vCPUs (AMD EPYC).", "The learned potential PET-OMAD, relaxation, and quasi-harmonic phonons in supercells (10-atom unit cell): 87 s on 4 vCPUs (AMD EPYC).", "Our DFT code, r²SCAN+rVV10 single point (10 atoms, 144 k-points): 13 s on 4 vCPUs (AMD EPYC).", "Our DFT code, r²SCAN+rVV10 single point, 6 runs (10 atoms, 144 k-points): 6 to 10 s each on 16 vCPUs (AMD EPYC), summing to 48 s.", "Our DFT code, r²SCAN+rVV10 single point with band energies, 7 runs (10 atoms): from 10 s to 28 s (both of those: 96 k-points, bands at 161 k-points) on 16 vCPUs (AMD EPYC), summing to 1.8 min.", "Our DFT code, r²SCAN+rVV10 single point with band energies (10 atoms, 96 k-points, bands at 1 k-point): 12 s on 4 vCPUs (Intel Xeon).", "The learned potential PET-MAD, relaxation, and quasi-harmonic phonons in supercells (10-atom unit cell): 2.0 min on 4 vCPUs (AMD EPYC)."]}}